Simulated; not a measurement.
{"formula": "Nb5Cu4Si4", "space_group": "I4/m", "property": "plasma frequency and Fermi velocity", "method": {"name": "r²SCAN", "program": "The DFT code and BoltzTraP2 26.3.1", "known_error": "In our tests on 28 metals, its plasma frequencies missed the measured ones by 13% in the median and were mostly too high, most of all in the magnets Fe and FeSn, at 1.7 and 2.6 times the measured."}, "notes": ["BoltzTraP2 interpolated the bands from 527 irreducible k-points. The sums over the Fermi surface are at 300 K, without spin–orbit coupling. The plasma frequency is Drude's, unscreened. All electrons are taken to have one mean free path λ, which isn't calculated. Correlations that make electrons heavier are left out."], "values": {"plasma_frequency_eV": 2.49, "rms_fermi_velocity_1e5_m_per_s": 3.53, "resistivity_times_mean_free_path_1e-16_ohm_m2": 28.8, "lowest_plasma_frequency_eV": 2.35, "highest_plasma_frequency_eV": 2.76, "resistivity_times_mean_free_path_along_best_axis_1e-16_ohm_m2": 24.1, "resistivity_times_mean_free_path_along_worst_axis_1e-16_ohm_m2": 32.0}, "structure": {"cell": {"a": 10.178, "c": 3.592}, "sites": [["Nb", "2a", 0, 0, 0], ["Nb", "8h", 0.3042, 0.3703, 0], ["Cu", "8h", 0.1035, 0.581, 0], ["Si", "8h", 0.0586, 0.2536, 0]], "relaxed_in": "r²SCAN", "starting_structure": "a measured one from the Crystallography Open Database"}, "ground_state": {"method": "r²SCAN", "program": "dft", "energy_above_hull_meV_per_atom": 0, "magnetic_order": "none"}, "notes_on_the_results": {"notes": ["The plasma frequency is 2.35 eV in the ab plane and 2.76 along c, with a root mean square of 2.49.", "The resistivity times λ is 32.0 × 10⁻¹⁶ Ω m² in the ab plane and 24.1 along c, with a harmonic mean of 28.8."]}, "run_times": {"this_property": ["r²SCAN single point with band energies, 5 runs (13 atoms, 324 k-points): from 12 s (bands at 96 k-points) to 18 s (bands at 527 k-points) on 16 vCPUs (AMD EPYC), summing to 74 s.", "BoltzTraP2, band interpolation and Boltzmann transport, 3 runs (13 atoms, 5 bands): from 3 s (181 irreducible k-points) to 4 s (527 irreducible k-points) on 4 vCPUs (AMD EPYC), summing to 11 s.", "Together these used 20 vCPU-minutes."]}}